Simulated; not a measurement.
{"formula": "Cu2Mg(PO4)2", "space_group": "C2", "property": "magnetic ordering temperature, exchange couplings and magnons", "method": {"name": "r²SCAN+U (U = 3 eV on Cu) fit to collinear orders' energies, with a classical Monte Carlo", "program": "The DFT code and UppASD 6.0.2", "known_error": "Our tests had too few crystals with such spins to give its error."}, "notes": ["These values belong to the calculated collinear order, which may well not be the real one, and another order would have others.", "The couplings are from the energies of collinear orders, with the relaxed crystal held. 25 runs were made, in cells of up to 26 atoms. The k-meshes have 30 to 64 points.", "Without a U, this fit gave KCuF₃ five times its measured temperature, so with spins on Cu its temperatures may be far too high.", "The model leaves out anisotropy, which can hold a collinear order against a small gain.", "The Curie–Weiss temperature is much rougher than an ordering temperature, and can have the wrong sign where couplings compete.", "A coupling's neighbours are the number of such pairs that an atom of its first site has, on average.", "With the same couplings, quantum spins S would have mean-field and Curie–Weiss temperatures (S + 1)/S times as large as these classical ones.", "With a U the couplings and magnons may still be too strong. Classical spins order too low, which can hide that in the temperature.", "An element's sites are numbered as they come in the structure.", "The remaining notes are on the crystal's structure and ground state.", "In our tests on ten oxides and oxychlorides of divalent Cu, the gap in r²SCAN with a U missed measured ones by 0.4 eV on average, and was from 1.0 too narrow to 0.4 too wide.", "r²SCAN+U can choose the wrong magnetic order, or give one to a crystal that really has none."], "values": {"neel_temperature_K": 8.5, "mean_field_temperature_K": 26, "curie_weiss_temperature_K": -11, "model_keeps_the_order": false, "magnon_bandwidth_meV": null, "mean_spins_with_what_they_induce_μB": {"Cu1": 1.0, "Cu2": 1.0}, "chief_couplings": [{"pair": "Cu1–Cu2", "distance_Å": 3.74, "neighbours": 2, "spins": "half opposed", "J_meV": 0.27}, {"pair": "Cu1–Cu2", "distance_Å": 3.99, "neighbours": 2, "spins": "half opposed", "J_meV": 0.19}, {"pair": "Cu1–Cu2", "distance_Å": 5.45, "neighbours": 2, "spins": "half opposed", "J_meV": -0.04}, {"pair": "Cu1–Cu2", "distance_Å": 5.54, "neighbours": 2, "spins": "half opposed", "J_meV": 0.21}, {"pair": "Cu1–Cu1", "distance_Å": 5.49, "neighbours": 4, "spins": "parallel", "J_meV": 0.03}, {"pair": "Cu1–Cu1", "distance_Å": 5.52, "neighbours": 2, "spins": "parallel", "J_meV": 0.2}, {"pair": "Cu1–Cu1", "distance_Å": 6.06, "neighbours": 2, "spins": "opposed", "J_meV": -3.1}, {"pair": "Cu1–Cu1", "distance_Å": 6.13, "neighbours": 2, "spins": "opposed", "J_meV": 0.01}, {"pair": "Cu1–Cu1", "distance_Å": 7.21, "neighbours": 4, "spins": "opposed", "J_meV": 0.0}, {"pair": "Cu2–Cu2", "distance_Å": 5.49, "neighbours": 4, "spins": "parallel", "J_meV": 0.05}, {"pair": "Cu2–Cu2", "distance_Å": 5.52, "neighbours": 2, "spins": "parallel", "J_meV": 0.02}, {"pair": "Cu2–Cu2", "distance_Å": 6.06, "neighbours": 2, "spins": "opposed", "J_meV": -0.14}, {"pair": "Cu2–Cu2", "distance_Å": 6.13, "neighbours": 2, "spins": "opposed", "J_meV": -1.13}]}, "structure": {"cell": {"a": 5.518, "b": 9.483, "c": 6.061, "beta": 116.25}, "sites": [["Cu", "2a", 0, 0, 0], ["Cu", "2b", 0, 0.2313, 0.5], ["Mg", "2a", 0, 0.3482, 0], ["P", "2a", 0, 0.6399, 0], ["P", "2b", 0, 0.895, 0.5], ["O", "4c", 0.0433, 0.9947, 0.3233], ["O", "4c", 0.1029, 0.5377, 0.8621], ["O", "4c", 0.2337, 0.7415, 0.1571], ["O", "4c", 0.2491, 0.8002, 0.6459]], "relaxed_in": "r²SCAN+U (U = 3 eV on Cu)", "starting_structure": "a calculated one from the Materials Project"}, "ground_state": {"method": "r²SCAN+U", "program": "dft", "energy_above_hull_meV_per_atom": 71, "magnetic_order": "antiferromagnetic"}, "notes_on_the_results": {"notes": ["They are fitted to E = −Σ J e·e over pairs of unit vectors, so a positive J favours parallel spins. There are 14 couplings, out to 7.2 Å, which take in those of longer bonds. Of the couplings, 1 is too small to tell from none, and taken as none. The fit misses the energies by 0.00 meV per spin, where those energies span 5.0 meV per spin.", "All of one atom's couplings add up to: Cu1 +6.69, Cu2 +2.75 meV. In such a sum each counts as positive where it favours this order. In the model, parallel spins lie 3.7 meV per spin above this order, with the structure held.", "Cooled in UppASD, the model ends in a spiral or canted state, 0.02 meV per spin below this order. That gain is 0.9% of the cooled state's energy. In that state the Cu1–Cu2 pairs at 3.74 Å that are opposed in this order have a mean cosine of +0.09, and the Cu1–Cu2 pairs at 3.74 Å that are parallel in this order have a mean cosine of +0.09.", "In a classical Monte Carlo (UppASD) the cooled state orders at 8.5 K, against 26 K in mean field. That state isn't the collinear order that was calculated, but is nearly level with it and has no net moment either, so its temperatures are taken for the crystal's.", "The remaining notes are on the crystal's structure and ground state.", "Another structure of this formula, one from the Materials Project in space group P1, lies 71 meV per atom below the crystal."]}, "run_times": {"this_property": ["r²SCAN+U single point, 12 runs (26 atoms, spin-polarised): from 9 s to 24 s (both of those: 32 k-points) on 16 vCPUs, summing to 2.8 min.", "r²SCAN+U single point, 13 runs (spin-polarised): from 16 s (13 atoms, 64 k-points) to 57 s (26 atoms, 32 k-points) on 4 vCPUs, summing to 7.1 min.", "UppASD, classical Heisenberg Monte Carlo temperature scan with the model's ground state (4 spins and 40 couplings per cell, supercells of some thousands of spins): 28 s on 16 vCPUs (Intel Xeon).", "Together these used 81 vCPU-minutes."]}}